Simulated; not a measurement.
{"formula": "Sr4Bi2O", "space_group": "I4mm", "property": "phonon spectrum", "method": {"name": "harmonic phonons by finite displacements in r²SCAN+rVV10", "program": "The DFT code for the forces and phonopy 4.13 for the interpolation, with our own scripts for the force constants and sums", "known_error": "In our tests of r²SCAN on insulators without moments, the highest optical frequency at Γ, without any longitudinal shift, was typically 1.3% from the measured one (91 crystals) and the entropy at 298 K 1.2% (62), with nine in ten within about 6 and 4%, but one soft polar mode was 30% too low."}, "notes": ["The force constants are from frozen waves at 10 distinct wavevectors, on a superlattice that is at least 14 Å across.", "The LO–TO splitting is from Born charges and ε∞ found by perturbation theory with r²SCAN.", "The optical frequencies at Γ are without the shift of the longitudinal modes.", "The sums over the modes are given whether or not the crystal survives to each temperature, and leave out anharmonicity and thermal expansion.", "An instability between the calculated wavevectors could be missed, as could a weak one to a uniform strain.", "The Debye temperature is that of a Debye spectrum with the same mean frequency, and can lie far from the usual one, which rests on the sound waves.", "The dispersion's lines are in the reciprocal axes of the conventional cell, and run from Γ up to the wave that doubles the primitive cell. A point with * is interpolated, which is least sure for the lowest branches, and can make a real mode imaginary. At ζ = 0 the longitudinal modes have their shift for that direction.", "Wavevectors q are in the reciprocal axes of the conventional cell.", "The vibrations are calculated without spin–orbit coupling, which can shift them with such heavy atoms.", "The remaining notes are on the crystal's structure and ground state.", "Without spin–orbit coupling, the gap in r²SCAN+rVV10 of a compound of Pb, Bi or Po can be far wider than the real one, as it is in PbTe and Bi₂Te₃.", "With spin–orbit coupling a gap in r²SCAN+rVV10 is usually too narrow, so it needn't be nearer the real one than the gap without."], "values": {"has_imaginary_modes": false, "highest_frequency_cm-1": 384, "optical_frequencies_at_gamma_cm-1": [55, 55, 58, 85, 85, 89, 90, 90, 95, 98, 98, 104, 119, 158, 158, 227, 287, 287], "highest_longitudinal_frequency_at_gamma_cm-1": 325, "frequencies_at_zone_boundary_cm-1": {"q = (0, 0, 1)": [28, 28, 50, 50, 51, 66, 88, 88, 90, 90, 95, 95, 95, 100, 104, 135, 159, 159, 252, 288, 288], "q = (1/2, 0, 1/2)": [33, 59, 61, 65, 66, 74, 75, 78, 83, 85, 100, 108, 111, 122, 135, 135, 142, 176, 186, 294, 384], "q = (1/2, 1/2, 0)": [57, 61, 61, 68, 68, 68, 69, 69, 76, 90, 92, 100, 102, 104, 123, 126, 169, 184, 214, 371, 372]}, "dispersion_cm-1": {"(ζ, 0, 0)": {"ζ = 0": [0, 0, 0, 55, 55, 58, 85, 89, 89, 90, 95, 98, 98, 104, 109, 119, 158, 163, 227, 287, 326], "ζ = 1/4*": [32, 36, 37, 55, 60, 76, 80, 82, 86, 92, 93, 103, 103, 113, 120, 126, 150, 169, 207, 290, 357], "ζ = 1/2": [33, 59, 62, 65, 66, 71, 75, 78, 85, 88, 96, 105, 115, 122, 135, 135, 142, 176, 186, 294, 384], "ζ = 3/4*": [27, 44, 52, 56, 65, 74, 74, 83, 89, 91, 94, 104, 105, 107, 124, 132, 150, 167, 213, 291, 347], "ζ = 1": [28, 28, 50, 50, 51, 66, 88, 88, 90, 90, 95, 95, 95, 100, 104, 135, 159, 159, 252, 288, 288]}, "(ζ, ζ, 0)": {"ζ = 0": [0, 0, 0, 55, 55, 58, 85, 89, 89, 90, 95, 98, 98, 104, 109, 119, 158, 163, 227, 287, 326], "ζ = 1/8*": [22, 26, 41, 43, 58, 73, 85, 87, 88, 90, 92, 97, 105, 107, 114, 123, 152, 169, 216, 301, 334], "ζ = 1/4": [42, 44, 45, 63, 69, 75, 80, 83, 85, 89, 91, 93, 105, 117, 121, 134, 145, 184, 195, 332, 351], "ζ = 3/8*": [53, 57, 61, 67, 68, 71, 73, 76, 77, 90, 91, 94, 104, 113, 124, 124, 163, 184, 205, 360, 367], "ζ = 1/2": [57, 61, 61, 68, 68, 68, 69, 69, 76, 90, 92, 100, 102, 104, 123, 126, 169, 184, 214, 371, 372]}, "(0, 0, ζ)": {"ζ = 0": [0, 0, 0, 55, 55, 80, 85, 85, 90, 90, 92, 95, 98, 98, 118, 132, 158, 158, 254, 287, 287], "ζ = 1/4*": [10, 10, 16, 55, 55, 79, 85, 85, 90, 90, 93, 95, 98, 98, 116, 133, 158, 158, 254, 287, 287], "ζ = 1/2": [18, 18, 31, 53, 53, 76, 86, 86, 90, 90, 94, 95, 97, 97, 113, 134, 159, 159, 253, 287, 287], "ζ = 3/4*": [25, 25, 44, 51, 51, 70, 87, 87, 90, 90, 95, 96, 96, 97, 108, 135, 159, 159, 252, 288, 288], "ζ = 1": [28, 28, 50, 50, 51, 66, 88, 88, 90, 90, 95, 95, 95, 100, 104, 135, 159, 159, 252, 288, 288]}}, "density_of_states": {"bin_width_cm-1": 20, "percent_of_modes": [0, 4, 10, 22, 18, 13, 8, 4, 3, 5, 2, 0, 0, 0, 2, 2, 1, 2, 3, 0]}, "mean_frequency_cm-1": 121, "mean_frequency_by_element_cm-1": {"Sr": 108, "Bi": 70, "O": 274}, "debye_temperature_of_the_mean_frequency_K": 233, "widest_gap_cm-1": 33, "branch_groups": [{"branches": 19, "range_cm-1": [0, 254], "kinetic_energy_percent": {"Sr": 63, "Bi": 32}}, {"branches": 2, "range_cm-1": [287, 384], "kinetic_energy_percent": {"O": 97}}], "zero_point_energy_meV_per_atom": 22.5, "vibrational_free_energy_meV_per_atom": {"50 K": 21, "100 K": 14, "200 K": -14, "298 K": -54, "600 K": -219, "1000 K": -497}, "vibrational_entropy_J_per_K_mol_atoms": {"50 K": 7.8, "100 K": 19.1, "200 K": 33.9, "298 K": 43.3, "600 K": 60.4, "1000 K": 73.0}, "isochoric_heat_capacity_J_per_K_mol_atoms": {"50 K": 12.6, "100 K": 19.3, "200 K": 23.0, "298 K": 24.0, "600 K": 24.7, "1000 K": 24.9}, "isochoric_specific_heat_at_298_K_J_per_g_K": 0.214, "mean_on_site_force_constant_N_per_m": {"Sr": 70, "Bi": 68, "O": 80}, "rms_displacement_along_one_axis_at_298_K_Å": {"Sr": 0.112, "Bi": 0.103, "O": 0.16}, "rms_displacement_along_one_axis_at_0_K_Å": {"Sr": 0.046, "Bi": 0.036, "O": 0.074}, "rms_displacement_by_axis_at_298_K_Å": {"Sr": {"c": 0.125, "perpendicular to c": 0.105}, "Bi": {"c": 0.099, "perpendicular to c": 0.104}, "O": {"c": 0.249, "perpendicular to c": 0.087}}}, "structure": {"cell": {"a": 4.995, "c": 17.521}, "sites": [["Sr", "2a", 0, 0, 0], ["Sr", "2a", 0, 0, 0.3353], ["Sr", "4b", 0, 0.5, 0.1631], ["Bi", "2a", 0, 0, 0.5253], ["Bi", "2a", 0, 0, 0.8028], ["O", "2a", 0, 0, 0.1549]], "relaxed_in": "r²SCAN+rVV10", "starting_structure": "a calculated one from the Materials Project"}, "ground_state": {"method": "r²SCAN+rVV10", "program": "dft", "energy_above_hull_meV_per_atom": 0, "magnetic_order": "none"}, "notes_on_the_results": {"notes": ["The zone's boundary is listed only where a wave doubles the cell. The softest mode there has 59% of its kinetic energy on Bi and 39% on Sr, and moves the atoms mostly perpendicular to c."]}, "run_times": {"this_property": ["r²SCAN+rVV10 single point (7 atoms, 256 k-points): 33 s on 4 vCPUs (Intel Xeon).", "r²SCAN+rVV10 single point, 83 runs: from 12 s (7 atoms, 256 k-points) to 2.7 min (28 atoms, 64 k-points) on 16 vCPUs, summing to 83 min.", "r²SCAN DFPT permittivity and Born charges with their ground state (7 atoms, 100 k-points, further k-points of its own for the field's response): 29 s on 16 vCPUs (AMD EPYC).", "phonopy, phonon spectrum and thermal properties from given force constants (7 atoms): 2 s on 4 vCPUs (AMD EPYC).", "phonopy, phonon density of states from given force constants (7 atoms): 2 s on 4 vCPUs (AMD EPYC).", "phonopy, phonon dispersion from given force constants (7 atoms): 1 s on 4 vCPUs (AMD EPYC).", "Together these used 22 vCPU-hours."]}}